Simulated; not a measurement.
{"formula": "TlCuCrS3", "space_group": "P2_1/m", "property": "relaxed structure and formation energy", "method": {"name": "r²SCAN", "program": "our DFT code", "known_error": "On magnetic metals in our tests, it missed measured formation enthalpies by 0.08 eV per atom and volumes by 2% on average. Its competing phases and elements may have used any of our builds. Put on one zero, their energies agreed within 0.13 meV per atom in nine of ten, but about one magnetic run in fifty ended in another state."}, "notes": ["A learned potential took the relaxation's first steps, and DFT finished it. No distortion of lower symmetry was looked for, except any that an order of spins or orbitals brings, so the crystal may be unstable against one.", "The values with spin–orbit coupling rest on a further run, with no atom moved and the spins started along c. All the others leave it out. In our tests on six compounds, our DFT code and VASP differed by 0.01 eV per atom on average in the coupling's effect on the formation energy.", "The hull is built from a list of measured and predicted phases of these elements, in the same method. Most of those were relaxed by a learned potential and then loosely by DFT, which in a few left the potential's cell as it was.", "In our tests the cohesive energies of 22 transition metals missed by 0.4 eV per atom on average, and a compound carries its elements' errors in proportion.", "Without spin–orbit coupling, which lowers free atoms of Tl, Pb, Bi and Po, the cohesive energy is too high.", "The states at the Fermi level are averaged over about 0.1 eV.", "A label such as S1 counts that element's sites, in the structure's order.", "Our list of phases has no other structure of this formula, so none was compared.", "Without a U, r²SCAN can turn an insulating sulfide or selenide with moments into a metal, as r²SCAN did GaV₄S₈ in our tests, though most such metals had no gap in HSE06 either.", "r²SCAN can give a metal moments that are too large, or that the real one lacks, and can choose the wrong order."], "values": {"formation_energy_eV_per_atom": -0.637, "energy_above_hull_meV_per_atom": 41, "cohesive_energy_eV_per_atom": 3.69, "band_gap_eV": 0.0, "states_at_fermi_level_per_eV_per_atom": 0.34, "unenhanced_sommerfeld_coefficient_mJ_per_K2_per_mol_of_atoms": 0.81, "density_g_per_cm3": 5.68, "volume_Å3_per_atom": 20.29, "magnetic_order": "ferromagnetic", "kind_of_order_is_decided_in_this_method": true, "net_moment_μB_per_formula_unit": 2.31, "formation_energy_with_spin_orbit_eV_per_atom": -0.611, "band_gap_with_spin_orbit_eV": 0.0, "states_at_fermi_level_with_spin_orbit_per_eV_per_atom": 0.35, "dimensions_of_bonding": 3, "is_polar": false, "nearest_neighbours_Å": {"Cu–S": 2.26, "Cr–S": 2.37, "Tl–S": 3.11}, "neighbours": {"Tl": "7 S at 3.11 to 3.36 Å and 2 Tl at 3.60 Å [1 more S at 4.01 Å]", "Cu": "4 S (1 at 2.26, 2 at 2.28 and 1 at 2.34 Å), 2 Cu at 2.56 Å and 2 Cr at 2.94 Å [CuS₄ tetrahedron, angles 105 to 113°]", "Cr": "6 S at 2.37 to 2.47 Å and 2 Cu at 2.94 Å [CrS₆ octahedron, angles 83 to 97°]", "S1": "1 Cu at 2.26 Å, 2 Cr at 2.43 Å and 3 Tl (2 at 3.21 and 1 at 3.25 Å)", "S2": "3 Cr (1 at 2.37 and 2 at 2.42 Å) and 2 Tl at 3.11 Å", "S3": "3 Cu (2 at 2.28 and 1 at 2.34 Å), 1 Cr at 2.47 Å and 2 Tl at 3.36 Å"}, "shortest_distances_of_other_pairs_Å": {"Cr–Cr": 3.59, "Tl–Cu": 3.77}, "lowest_mixture_of_other_formulas": [{"formula": "CuCr2S4", "space_group": "Fd-3m", "share_of_atoms": 0.583, "formation_energy_eV_per_atom": -0.89, "structure_is_from": "the Materials Project"}, {"formula": "Tl2S", "space_group": "P3", "share_of_atoms": 0.188, "formation_energy_eV_per_atom": -0.436, "structure_is_from": "the Materials Project"}, {"formula": "TlCu2S3", "space_group": "Cc", "share_of_atoms": 0.125, "formation_energy_eV_per_atom": -0.317, "structure_is_from": "Alexandria"}, {"formula": "TlCu2S2", "space_group": "I4/mmm", "share_of_atoms": 0.104, "formation_energy_eV_per_atom": -0.351, "structure_is_from": "the Materials Project"}], "energy_above_that_mixture_meV_per_atom": 41}, "structure": {"cell": {"a": 8.084, "b": 3.601, "c": 9.09, "beta": 113.04}, "sites": [["Tl", "2e", 0.2341, 0.25, 0.2487], ["Cu", "2e", 0.0806, 0.25, 0.6029], ["Cr", "2e", 0.6807, 0.25, 0.1485], ["S", "2e", 0.1228, 0.25, 0.8638], ["S", "2e", 0.5259, 0.25, 0.8662], ["S", "2e", 0.7727, 0.25, 0.4413]], "relaxed_in": "r²SCAN", "before_relaxation": {"source": "a calculated one from the Alexandria database", "space_group": "P2_1/m", "cell": {"a": 8.027, "b": 3.59, "c": 9.271, "beta": 114.08}, "sites": [["Tl", "2e", 0.247, 0.25, 0.2616], ["Cu", "2e", 0.0795, 0.25, 0.608], ["Cr", "2e", 0.6862, 0.25, 0.1543], ["S", "2e", 0.1198, 0.25, 0.8628], ["S", "2e", 0.5271, 0.25, 0.8736], ["S", "2e", 0.7646, 0.25, 0.4331]]}}, "notes_on_the_results": {"notes": ["Through its 7 S, Tl shares faces with 2 Tl, edges with 2 Tl, 3 Cu and 4 Cr, and corners with 3 Cu and 6 Cr. Through its 4 S, Cu shares edges with 3 Tl, 2 Cu and 2 Cr, and corners with 3 Tl, 2 Cu (Cu–S–Cu 105°) and 1 Cr. Through its 6 S, Cr shares edges with 4 Tl, 2 Cu and 4 Cr, and corners with 6 Tl and 1 Cu.", "The formation energy is relative to hcp Tl, fcc Cu, antiferromagnetic bcc Cr and orthorhombic S₈."]}, "run_times": {"relaxation_and_ground_state": ["The learned potential PET-OMat, first guess at the structure, which DFT may not use (12 atoms): 8 s on 4 vCPUs (Intel Xeon).", "Our DFT code, r²SCAN single point, 2 runs (12 atoms): 12 s (40 k-points, spin-polarised) and 13 s (192 k-points, light settings) on 4 vCPUs (AMD EPYC).", "Our DFT code, r²SCAN single point, 13 runs (spin-polarised, light settings): from 11 s (12 atoms, 192 k-points) to 62 s (48 atoms, 60 k-points) on 16 vCPUs, summing to 4.9 min.", "Our DFT code, r²SCAN relaxation, 4 runs (spin-polarised): from 28 s (12 atoms, 400 k-points, 2 steps) to 69 s (24 atoms, 200 k-points, 5 steps) on 16 vCPUs (Intel Xeon), summing to 3.2 min.", "Our DFT code, r²SCAN single point with band energies (12 atoms, 400 k-points, bands at 261 k-points, spin-polarised): 33 s on 16 vCPUs (AMD EPYC).", "Our DFT code, r²SCAN single point with density of states (12 atoms, 72 k-points, 576-point k-mesh for the density of states, spin-polarised): 11 s on 16 vCPUs (AMD EPYC).", "Our DFT code, r²SCAN+SOC single point with density of states (12 atoms, 72 k-points, 576-point k-mesh for the density of states): 73 s on 16 vCPUs (Intel Xeon).", "Together these used 2.7 vCPU-hours."]}}